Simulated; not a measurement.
{"formula": "CuInO2", "space_group": "P6_3/mmc", "property": "self-trapping of a carrier as a small polaron", "of": {"carrier": "electron"}, "method": {"name": "r²SCAN supercell at one k-point, searched from several distortions in PBEsol, with the carrier's self-interaction avoided by taking its energy from an orbital of the distorted, neutral cell and its forces from a run with a twentieth of it", "program": "VASP 6.6.1, with our DFT code for the permittivities", "known_error": "In 34 cases in oxides and halides, of which only three were free holes, it agreed with measurement on whether a carrier traps itself."}, "notes": ["A starting distortion around a single atom was calculated for In and Cu, and for no other element.", "The remaining notes are on the crystal's structure and ground state.", "r²SCAN binds monovalent Cu in oxides too weakly against divalent Cu and the metal, by about 0.1 eV for each Cu atom in our test against measurement. So it makes Cu₂O unstable against CuO and Cu, though the real one is stable.", "r²SCAN puts Cu's and Ag's filled d levels too high, so such a compound's gap is typically 0.8 to 1.5 eV too narrow, and can close."], "values": {"trapping_energy_eV": 0.0}, "structure": {"cell": {"a": 3.307, "c": 11.545}, "sites": [["Cu", "2c", "1/3", "2/3", 0.25], ["In", "2a", 0, 0, 0], ["O", "4f", "1/3", "2/3", 0.0916]], "relaxed_in": "r²SCAN", "starting_structure": "a calculated one from the Open Quantum Materials Database"}, "ground_state": {"method": "r²SCAN", "program": "our DFT code", "energy_above_hull_meV_per_atom": 21, "magnetic_order": "none"}, "notes_on_the_results": {"notes": ["The supercell has 72 atoms, and its images lie 9.9 Å apart. In that cell, at one mean-value k-point, away from Γ, VASP relaxed three starting distortions with PBEsol, in which none bound the electron, and then the likeliest of them with r²SCAN. In r²SCAN, at that k-point, the undistorted cell's lowest empty orbital is 38% on Cu, 34% on In and 29% on O, counting only what lies within spheres about the atoms, which would miss much of it if it is s-like.", "No self-trapped electron was found. From the likeliest starting structure it spread too far to count as localised in both functionals, even when the forces that it exerts on the atoms were artificially increased. So the trapping energy is given as 0. A large polaron, wider than the cell, isn't ruled out."]}, "run_times": {"this_property": ["Our DFT code, r²SCAN single point (8 atoms, 98 k-points): 5 s on 4 vCPUs (AMD EPYC).", "Our DFT code, r²SCAN DFPT Γ-point phonons, permittivity and Born charges with their ground state (8 atoms, 300 k-points, further k-points of its own for the field's response): 36 s on 16 vCPUs (AMD EPYC).", "pydefect, finite-size charge corrections: 2 s on 4 vCPUs (Intel Xeon)."]}}